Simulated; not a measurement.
{"formula": "Mn3Cr(PO4)6", "space_group": "R3", "property": "band gap and magnetic moments under pressure", "method": {"name": "r²SCAN+U (U = 1.7 eV on Mn and 1 eV on Cr), from cells of slightly less and more volume with the shape and atoms relaxed, at 0 K", "program": "dft", "known_error": "In our tests of r²SCAN on nine mostly stiff crystals without moments, the gap's dE/d ln V was on average 1.0 eV from the measured one and its dE/dP 7 meV per GPa, though a soft crystal's error per GPa can be many times that, and those tests say nothing of a magnet's slopes."}, "notes": ["The remaining notes are on the crystal's structure and ground state.", "In our tests on oxides, the gap in r²SCAN with a U missed measured ones by 0.5 eV on average, and was about as often too wide as too narrow.", "r²SCAN+U can choose the wrong magnetic order, or give one to a crystal that really has none."], "caution": "The crystal's structure or ground state is in some doubt; see the notes after the results.", "values": {"gap_slope_with_pressure_meV_per_GPa": 15.7, "gap_slope_with_log_volume_eV": -1.18, "least_direct_gap_slope_with_log_volume_eV": -1.21, "log_moment_slope_with_log_volume": 0.39, "hydrostatic_bulk_modulus_GPa": 75.0}, "structure": {"cell": {"a": 8.093, "c": 21.355}, "sites": [["Mn", "3a", 0, 0, 0], ["Mn", "3a", 0, 0, 0.2152], ["Mn", "3a", 0, 0, 0.5082], ["Cr", "3a", 0, 0, 0.7213], ["P", "9b", 0.0004, 0.7216, 0.1116], ["P", "9b", 0.002, 0.2859, 0.6091], ["O", "9b", -0.0001, 0.8089, 0.0488], ["O", "9b", 0.0313, 0.1983, 0.9484], ["O", "9b", 0.0857, 0.2179, 0.5573], ["O", "9b", 0.0927, 0.2234, 0.265], ["O", "9b", 0.1474, 0.4818, 0.3381], ["O", "9b", 0.1621, 0.6839, 0.4371], ["O", "9b", 0.1983, 0.7519, 0.1234], ["O", "9b", 0.202, 0.7528, 0.8309]], "relaxed_in": "r²SCAN+U (U = 1.7 eV on Mn and 1 eV on Cr)", "starting_structure": "a calculated one from the Alexandria database"}, "ground_state": {"method": "r²SCAN+U", "program": "dft", "energy_above_hull_meV_per_atom": 69, "band_gap_eV": 0.41, "magnetic_order": "ferromagnetic", "kind_of_order_is_decided_in_this_method": false}, "notes_on_the_results": {"notes": ["With 2% less and more volume (steps of 0.02 in ln V), and the shape and atoms relaxed, in the same magnetic order, the pressure changes by +1.56 and −1.44 GPa, which is a bulk modulus of 75.0 GPa. Each 1% of volume changes a by 0.30% and c by 0.40%.", "The r²SCAN+U gap changes by +22 meV when squeezed and by −25 meV when stretched, so dE/d ln V is −1.18 eV and dE/dP is 15.7 meV per GPa.", "The least direct gap changes by +23 meV when squeezed and by −26 meV when stretched, so its dE/d ln V is −1.21 eV and its dE/dP is 16.1 meV per GPa.", "The integral of the spin density's size, which is 0.34 μB per atom, changes by −0.65% when squeezed and by +0.90% when stretched, so d ln m/d ln V is 0.39. The net moment doesn't change.", "The remaining notes are on the crystal's structure and ground state.", "The magnetic order is undecided, since the lowest states are too close to rank with confidence."]}, "run_times": {"this_property": ["r²SCAN+U relaxation in a fixed cell, 5 runs (34 atoms, 100 k-points, spin-polarised): from 47 s (2 steps) to 2.1 min (7 steps) on 16 vCPUs (AMD EPYC), summing to 7.0 min.", "r²SCAN+U single point with band energies, 3 runs (34 atoms, 100 k-points, bands at 19 k-points, spin-polarised): 37 to 46 s each on 16 vCPUs (AMD EPYC), summing to 2.0 min.", "Together these used 2.4 vCPU-hours."]}}